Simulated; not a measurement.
{"material": "amorphous Ta₀.₉Zr₀.₁O₂.₄₅ on GaP", "family": "amorphous insulators on silicon, germanium and other cubic channels", "design": {"channel": "GaP", "host": "Ta", "guest": "Zr", "share": 0.1, "nitrogen": 0}, "what": "one periodic stack of amorphous Ta₀.₉Zr₀.₁O₂.₄₅ and GaP(001), with two interfaces", "formula": "Ga48Ta30Zr3O93P40", "method": "A stack is periodic, with two abrupt interfaces on GaP(001), and has no native oxide, interlayer, hydrogen or fixed charge. Both of the channel's faces end in Ga. The insulator has just enough extra anions to take the electrons of the faces' cut bonds. The insulator was melted and quenched between the faces by the learned potential PET-MAD, with every mass set to 25 u, under restraints that keep the channel whole, its back bonds free of anions, the anions apart and the film unpolarised. Then r²SCAN relaxed it for up to about eight steps at one k-point, with the channel's inner planes held, and lined up the two sides by the potentials at their atoms. The insulator's edges are medians over 6 cells of the glass alone, which PET-MAD quenched and r²SCAN relaxed. They are from PBE0 with 1/ε∞ of exact exchange, in one snapshot of PET-MAD's zero-point and 300 K vibrations. The channel's edges are HSE06's at r²SCAN's lattice, with the valence edge raised as spin–orbit coupling raises r²SCAN's. The code is our DFT code, but for the channel's lattice and spin–orbit shift and the glass's ε∞, which are VASP's.", "check_against_measurements": {"summary": "This method failed its check, against internal photoemission from one group on 12 channels and photoemission from seven groups on silicon. Between channels, a change in the insulator's conduction edge over the channel's valence edge was 0.68 eV off (root mean square), where 0.5 was allowed and predicting no change gives 0.70. A change of insulator was 0.69 eV off for electrons, against 0.64, and 0.87 for holes, against 0.92. Without silica, both were about twice as far off as predicting no change. Against internal photoemission, the conduction edges of insulators other than silica lay 0.5 eV too low on silicon, on average, and 0.5 eV too high on germanium. Barriers for holes were 0.7 eV too high on average, and Al₂O₃'s and HfO₂'s on silicon 0.9 to 2.3 eV too high. Nine of the alloy channels weren't compared, SiGe among them. The channel's gap, which the barrier for electrons subtracts, is unchecked, as are the density, the permittivity and the bonds.", "properties": {}}, "caveats": ["The potential feels no long-range field, and it sets where the ions near the interface end up, and so the interface's dipole. Melting eight pairs again in r²SCAN moved their mean barriers by up to 0.7 eV, and the standard errors leave that out.", "A stack has a gap if r²SCAN gives it over 0.3 eV at its one k-point. The others are averaged in, and the mean is unsound if they are the majority.", "By our own rule, a cell is partly crystallised if its cations' strongest Bragg peak is over half a perfect crystal's. Glassy ones have 0.15 to 0.4 of it, and some lie between.", "The hybrid's gaps of these glasses can miss those of real films by about 2 eV either way. Silica's is 9.9 eV against a measured 8.9 (Afanas'ev and Stesmans, 2000)."], "this_stack": {"electron_barrier_ev": 1.031, "hole_barrier_ev": 2.356, "r2scan_gap_at_one_k_point_ev": 2.382}, "mean_of_all_stacks": {"electron_barrier_ev": 0.647, "hole_barrier_ev": 2.74, "percent_with_a_gap": 100.0}, "partly_crystallised": false, "strongest_bragg_peak_of_the_cations": 0.269, "mean_atom_of_the_channel_faces": {"bonds_to_insulator_anions": 2.062, "bonds_to_insulator_cations": 0.062, "bonds_along_the_face": 0.0, "share_with_under_four_bonds": 0.0}, "largest_force_left_ev_angstrom": 0.076, "quench_ps": 13.8, "structure_from_learned_potential": {"lattice_angstrom": [[10.9, 0.0, 0.0], [0.0, 10.9, 0.0], [0.0, 0.0, 31.242]], "sites_fractional": [["Ga", 0.9697, 0.9936, 0.4287], ["Ga", 0.2565, 0.245, 0.4385], ["Ga", 0.9984, 0.478, 0.445], ["Ga", 0.2216, 0.7132, 0.4316], ["Ga", 0.5409, 0.0332, 0.4407], ["Ga", 0.7635, 0.2587, 0.4338], ["Ga", 0.4654, 0.4761, 0.436], ["Ga", 0.7712, 0.7695, 0.4371], ["P", 0.1199, 0.3621, 0.395], ["P", 0.3871, 0.1262, 0.3959], ["P", 0.1176, 0.8714, 0.3943], ["P", 0.3704, 0.6167, 0.39], ["P", 0.6179, 0.3735, 0.3949], ["P", 0.8687, 0.1305, 0.3854], ["P", 0.6218, 0.8731, 0.3958], ["P", 0.8834, 0.6213, 0.3975], ["Ga", 0.0017, 0.2502, 0.3469], ["Ga", 0.2519, 0.9991, 0.3517], ["Ga", 0.9966, 0.7458, 0.3492], ["Ga", 0.2427, 0.4906, 0.3493], ["Ga", 0.5006, 0.2504, 0.3486], ["Ga", 0.7429, 0.9949, 0.3482], ["Ga", 0.4988, 0.749, 0.3499], ["Ga", 0.7503, 0.5034, 0.3521], ["P", 0.125, 0.125, 0.3053], ["P", 0.375, 0.375, 0.3053], ["P", 0.125, 0.625, 0.3053], ["P", 0.375, 0.875, 0.3053], ["P", 0.625, 0.125, 0.3053], ["P", 0.875, 0.375, 0.3053], ["P", 0.625, 0.625, 0.3053], ["P", 0.875, 0.875, 0.3053], ["Ga", 0.0, 0.0, 0.2617], ["Ga", 0.25, 0.25, 0.2617], ["Ga", 0.0, 0.5, 0.2617], ["Ga", 0.25, 0.75, 0.2617], ["Ga", 0.5, 0.0, 0.2617], ["Ga", 0.75, 0.25, 0.2617], ["Ga", 0.5, 0.5, 0.2617], ["Ga", 0.75, 0.75, 0.2617], ["P", 0.125, 0.375, 0.2181], ["P", 0.375, 0.125, 0.2181], ["P", 0.125, 0.875, 0.2181], ["P", 0.375, 0.625, 0.2181], ["P", 0.625, 0.375, 0.2181], ["P", 0.875, 0.125, 0.2181], ["P", 0.625, 0.875, 0.2181], ["P", 0.875, 0.625, 0.2181], ["Ga", 0.0, 0.25, 0.1744], ["Ga", 0.25, 0.0, 0.1744], ["Ga", 0.0, 0.75, 0.1744], ["Ga", 0.25, 0.5, 0.1744], ["Ga", 0.5, 0.25, 0.1744], ["Ga", 0.75, 0.0, 0.1744], ["Ga", 0.5, 0.75, 0.1744], ["Ga", 0.75, 0.5, 0.1744], ["P", 0.125, 0.125, 0.1308], ["P", 0.375, 0.375, 0.1308], ["P", 0.125, 0.625, 0.1308], ["P", 0.375, 0.875, 0.1308], ["P", 0.625, 0.125, 0.1308], ["P", 0.875, 0.375, 0.1308], ["P", 0.625, 0.625, 0.1308], ["P", 0.875, 0.875, 0.1308], ["Ga", 0.9981, 0.0011, 0.0861], ["Ga", 0.2514, 0.2524, 0.0862], ["Ga", 0.9972, 0.5001, 0.0873], ["Ga", 0.2432, 0.7589, 0.0876], ["Ga", 0.4977, 0.0025, 0.0854], ["Ga", 0.7525, 0.2487, 0.0878], ["Ga", 0.4989, 0.5001, 0.0866], ["Ga", 0.7505, 0.7517, 0.0863], ["P", 0.1199, 0.375, 0.0447], ["P", 0.3753, 0.1311, 0.0402], ["P", 0.1227, 0.881, 0.0405], ["P", 0.3701, 0.6348, 0.0467], ["P", 0.6278, 0.3701, 0.0438], ["P", 0.8822, 0.1355, 0.0434], ["P", 0.628, 0.8794, 0.0419], ["P", 0.8766, 0.6254, 0.0414], ["Ga", 0.026, 0.236, 0.9954], ["Ga", 0.2358, 0.0214, 0.9959], ["Ga", 0.0123, 0.7397, 0.9984], ["Ga", 0.2338, 0.5174, 0.0075], ["Ga", 0.5134, 0.2466, 0.9971], ["Ga", 0.7475, 0.0231, 0.0026], ["Ga", 0.5162, 0.7313, 0.0042], ["Ga", 0.741, 0.5052, 0.0015], ["O", 0.1512, 0.5833, 0.4601], ["O", 0.3099, 0.7974, 0.4701], ["O", 0.0287, 0.2419, 0.6427], ["O", 0.1035, 0.2046, 0.7938], ["O", 0.9236, 0.4282, 0.5981], ["O", 0.2365, 0.3485, 0.5512], ["O", 0.5657, 0.6224, 0.5788], ["Ta", 0.6895, 0.896, 0.7059], ["O", 0.2075, 0.7107, 0.612], ["O", 0.4633, 0.0071, 0.492], ["O", 0.3341, 0.9274, 0.9593], ["O", 0.1333, 0.6286, 0.9759], ["Ta", 0.2655, 0.8366, 0.825], ["Ta", 0.3692, 0.4232, 0.9166], ["O", 0.1499, 0.767, 0.8728], ["O", 0.1836, 0.9822, 0.8174], ["O", 0.5231, 0.9138, 0.7078], ["Ta", 0.6383, 0.6086, 0.5213], ["O", 0.7022, 0.705, 0.694], ["O", 0.0107, 0.6383, 0.7472], ["O", 0.6846, 0.1175, 0.4617], ["O", 0.9531, 0.3362, 0.9554], ["Zr", 0.8901, 0.3657, 0.5358], ["O", 0.6288, 0.1247, 0.9765], ["O", 0.9847, 0.5416, 0.8946], ["O", 0.5389, 0.3739, 0.7062], ["O", 0.7214, 0.8791, 0.6451], ["O", 0.3938, 0.8477, 0.8672], ["O", 0.1309, 0.1281, 0.9719], ["O", 0.7607, 0.4956, 0.9404], ["Ta", 0.66, 0.6901, 0.6313], ["Ta", 0.2803, 0.4023, 0.6757], ["Ta", 0.8784, 0.1613, 0.674], ["O", 0.6779, 0.5139, 0.6419], ["Ta", 0.1835, 0.5913, 0.7503], ["O", 0.7487, 0.485, 0.7322], ["O", 0.6731, 0.9611, 0.782], ["Ta", 0.8444, 0.6411, 0.7324], ["O", 0.0, 0.9106, 0.7764], ["O", 0.7498, 0.6914, 0.4872], ["Zr", 0.3784, 0.6479, 0.6023], ["O", 0.2277, 0.0158, 0.7317], ["Ta", 0.8047, 0.0451, 0.5078], ["O", 0.5921, 0.5844, 0.9881], ["Ta", 0.3944, 0.8641, 0.5146], ["O", 0.9112, 0.5847, 0.6747], ["Ta", 0.854, 0.9047, 0.5947], ["O", 0.7926, 0.6132, 0.7913], ["O", 0.2681, 0.3259, 0.8828], ["O", 0.1782, 0.083, 0.5873], ["Ta", 0.1596, 0.3273, 0.8309], ["O", 0.8446, 0.9116, 0.459], ["Ta", 0.4262, 0.3336, 0.7583], ["O", 0.3307, 0.4885, 0.7367], ["Ta", 0.9887, 0.4428, 0.6534], ["O", 0.8398, 0.9761, 0.9561], ["O", 0.1937, 0.926, 0.5325], ["Ta", 0.8846, 0.3786, 0.9025], ["O", 0.5069, 0.7552, 0.9441], ["O", 0.5306, 0.1875, 0.7649], ["O", 0.9765, 0.7687, 0.9391], ["O", 0.309, 0.5879, 0.5404], ["Ta", 0.6149, 0.1518, 0.9128], ["O", 0.2475, 0.7167, 0.7146], ["O", 0.2654, 0.9259, 0.6524], ["O", 0.8813, 0.3443, 0.6895], ["Zr", 0.3385, 0.8775, 0.7128], ["Ta", 0.809, 0.845, 0.9197], ["O", 0.3674, 0.8398, 0.5756], ["Ta", 0.2256, 0.4715, 0.51], ["O", 0.7163, 0.2341, 0.6579], ["O", 0.7432, 0.7421, 0.9608], ["O", 0.3248, 0.3058, 0.8048], ["O", 0.8677, 0.3632, 0.4636], ["O", 0.508, 0.5201, 0.8988], ["Ta", 0.1602, 0.2562, 0.6006], ["O", 0.8004, 0.2014, 0.5306], ["O", 0.1255, 0.4635, 0.7014], ["O", 0.621, 0.1549, 0.8492], ["O", 0.7647, 0.0504, 0.7073], ["Ta", 0.844, 0.9172, 0.8018], ["O", 0.333, 0.4169, 0.9744], ["O", 0.7259, 0.9559, 0.5503], ["O", 0.2195, 0.6842, 0.7991], ["O", 0.7475, 0.4815, 0.5362], ["O", 0.5282, 0.7642, 0.5131], ["O", 0.7667, 0.4349, 0.8554], ["Ta", 0.1983, 0.8795, 0.6014], ["O", 0.4478, 0.0835, 0.9041], ["O", 0.2991, 0.2617, 0.6359], ["O", 0.3796, 0.5117, 0.6458], ["O", 0.5487, 0.4444, 0.793], ["O", 0.863, 0.872, 0.8588], ["Ta", 0.6732, 0.1382, 0.794], ["O", 0.2562, 0.5572, 0.908], ["Ta", 0.6899, 0.3903, 0.6825], ["O", 0.7633, 0.2427, 0.9091], ["O", 0.9908, 0.1126, 0.7186], ["O", 0.1529, 0.4331, 0.6263], ["O", 0.3291, 0.3906, 0.4654], ["O", 0.537, 0.5229, 0.4853], ["Ta", 0.1036, 0.0779, 0.5251], ["O", 0.9451, 0.9839, 0.5446], ["O", 0.7842, 0.7383, 0.5894], ["O", 0.8124, 0.8164, 0.7463], ["Ta", 0.6337, 0.6194, 0.9249], ["O", 0.0358, 0.2282, 0.5509], ["O", 0.4999, 0.7388, 0.6429], ["Ta", 0.1043, 0.649, 0.9117], ["O", 0.6974, 0.7215, 0.8838], ["O", 0.3206, 0.2706, 0.7157], ["Ta", 0.7168, 0.4531, 0.7987], ["O", 0.9769, 0.0896, 0.4783], ["O", 0.207, 0.1533, 0.4848], ["Ta", 0.4544, 0.9152, 0.917], ["O", 0.1345, 0.4647, 0.7998], ["O", 0.3661, 0.8585, 0.7772], ["O", 0.8518, 0.0849, 0.8067], ["O", 0.0087, 0.3164, 0.8662], ["O", 0.6391, 0.9607, 0.9123], ["O", 0.7548, 0.29, 0.7799], ["O", 0.5073, 0.2901, 0.937], ["Ta", 0.0955, 0.0544, 0.7643], ["O", 0.8734, 0.0539, 0.6273], ["O", 0.0183, 0.8617, 0.6072], ["O", 0.045, 0.449, 0.5073]]}, "structure_after_r2scan": {"lattice_angstrom": [[10.9, 0.0, 0.0], [0.0, 10.9, 0.0], [0.0, 0.0, 31.242]], "sites_fractional": [["Ga", 0.9714, 0.9929, 0.4285], ["Ga", 0.2574, 0.2443, 0.4387], ["Ga", 0.9995, 0.4782, 0.4456], ["Ga", 0.2244, 0.7157, 0.4317], ["Ga", 0.5421, 0.0331, 0.4411], ["Ga", 0.7643, 0.2579, 0.4339], ["Ga", 0.4674, 0.4754, 0.4357], ["Ga", 0.7722, 0.7689, 0.4369], ["P", 0.1211, 0.3625, 0.3954], ["P", 0.3883, 0.1257, 0.3962], ["P", 0.1182, 0.8709, 0.394], ["P", 0.3718, 0.6171, 0.3903], ["P", 0.6188, 0.3726, 0.3948], ["P", 0.8701, 0.1303, 0.3854], ["P", 0.6223, 0.873, 0.396], ["P", 0.8842, 0.6205, 0.3976], ["Ga", 0.0024, 0.251, 0.347], ["Ga", 0.2524, 0.9993, 0.3516], ["Ga", 0.9966, 0.7455, 0.3491], ["Ga", 0.2436, 0.4913, 0.3494], ["Ga", 0.5007, 0.25, 0.3485], ["Ga", 0.7432, 0.9949, 0.3483], ["Ga", 0.4993, 0.7494, 0.3498], ["Ga", 0.7505, 0.5031, 0.3518], ["P", 0.125, 0.125, 0.3053], ["P", 0.375, 0.375, 0.3053], ["P", 0.125, 0.625, 0.3053], ["P", 0.375, 0.875, 0.3053], ["P", 0.625, 0.125, 0.3053], ["P", 0.875, 0.375, 0.3053], ["P", 0.625, 0.625, 0.3053], ["P", 0.875, 0.875, 0.3053], ["Ga", 0.0, 0.0, 0.2617], ["Ga", 0.25, 0.25, 0.2617], ["Ga", 0.0, 0.5, 0.2617], ["Ga", 0.25, 0.75, 0.2617], ["Ga", 0.5, 0.0, 0.2617], ["Ga", 0.75, 0.25, 0.2617], ["Ga", 0.5, 0.5, 0.2617], ["Ga", 0.75, 0.75, 0.2617], ["P", 0.125, 0.375, 0.2181], ["P", 0.375, 0.125, 0.2181], ["P", 0.125, 0.875, 0.2181], ["P", 0.375, 0.625, 0.2181], ["P", 0.625, 0.375, 0.2181], ["P", 0.875, 0.125, 0.2181], ["P", 0.625, 0.875, 0.2181], ["P", 0.875, 0.625, 0.2181], ["Ga", 0.0, 0.25, 0.1744], ["Ga", 0.25, 0.0, 0.1744], ["Ga", 0.0, 0.75, 0.1744], ["Ga", 0.25, 0.5, 0.1744], ["Ga", 0.5, 0.25, 0.1744], ["Ga", 0.75, 0.0, 0.1744], ["Ga", 0.5, 0.75, 0.1744], ["Ga", 0.75, 0.5, 0.1744], ["P", 0.125, 0.125, 0.1308], ["P", 0.375, 0.375, 0.1308], ["P", 0.125, 0.625, 0.1308], ["P", 0.375, 0.875, 0.1308], ["P", 0.625, 0.125, 0.1308], ["P", 0.875, 0.375, 0.1308], ["P", 0.625, 0.625, 0.1308], ["P", 0.875, 0.875, 0.1308], ["Ga", 0.9985, 0.0011, 0.0861], ["Ga", 0.2511, 0.2521, 0.0863], ["Ga", 0.9976, 0.5001, 0.0873], ["Ga", 0.2443, 0.7575, 0.0875], ["Ga", 0.4982, 0.0024, 0.0856], ["Ga", 0.7522, 0.2488, 0.0876], ["Ga", 0.4995, 0.5, 0.0865], ["Ga", 0.7507, 0.7514, 0.0862], ["P", 0.1201, 0.3748, 0.0445], ["P", 0.3762, 0.1315, 0.0404], ["P", 0.1245, 0.8809, 0.0405], ["P", 0.3709, 0.6338, 0.0461], ["P", 0.6279, 0.3704, 0.0433], ["P", 0.8823, 0.1354, 0.0432], ["P", 0.6281, 0.8794, 0.0418], ["P", 0.8773, 0.6254, 0.0412], ["Ga", 0.0256, 0.2358, 0.9954], ["Ga", 0.2372, 0.022, 0.9962], ["Ga", 0.0145, 0.7393, 0.9986], ["Ga", 0.2351, 0.5159, 0.0067], ["Ga", 0.5131, 0.2471, 0.9966], ["Ga", 0.7467, 0.0232, 0.0023], ["Ga", 0.5168, 0.7318, 0.0038], ["Ga", 0.7418, 0.5053, 0.0009], ["O", 0.1538, 0.5872, 0.4612], ["O", 0.3135, 0.8071, 0.468], ["O", 0.0327, 0.2416, 0.6423], ["O", 0.1039, 0.2017, 0.7935], ["O", 0.9267, 0.4261, 0.5979], ["O", 0.2371, 0.3507, 0.5505], ["O", 0.5702, 0.6218, 0.5786], ["Ta", 0.6935, 0.8943, 0.7057], ["O", 0.2128, 0.7088, 0.6126], ["O", 0.47, 0.0074, 0.4935], ["O", 0.3374, 0.931, 0.9592], ["O", 0.1346, 0.6286, 0.9758], ["Ta", 0.2693, 0.8349, 0.8246], ["Ta", 0.3705, 0.4225, 0.9162], ["O", 0.1521, 0.7649, 0.8722], ["O", 0.1893, 0.9812, 0.8173], ["O", 0.5272, 0.91, 0.7081], ["Ta", 0.6416, 0.6066, 0.5206], ["O", 0.705, 0.7034, 0.6939], ["O", 0.0141, 0.6349, 0.7473], ["O", 0.6863, 0.1166, 0.4618], ["O", 0.9539, 0.3363, 0.9552], ["Zr", 0.892, 0.3635, 0.535], ["O", 0.628, 0.1248, 0.9765], ["O", 0.9852, 0.5413, 0.8951], ["O", 0.5463, 0.3688, 0.7061], ["O", 0.726, 0.8761, 0.6448], ["O", 0.3964, 0.8463, 0.867], ["O", 0.1316, 0.1282, 0.9726], ["O", 0.7614, 0.4958, 0.9398], ["Ta", 0.6636, 0.6889, 0.6309], ["Ta", 0.2844, 0.4006, 0.6749], ["Ta", 0.8831, 0.1582, 0.6733], ["O", 0.68, 0.513, 0.6418], ["Ta", 0.1871, 0.5887, 0.7501], ["O", 0.7535, 0.4819, 0.7317], ["O", 0.678, 0.9562, 0.782], ["Ta", 0.8476, 0.6392, 0.732], ["O", 0.0064, 0.9042, 0.7766], ["O", 0.7539, 0.6906, 0.4874], ["Zr", 0.3825, 0.6469, 0.6014], ["O", 0.2304, 0.0125, 0.7318], ["Ta", 0.8069, 0.0437, 0.5068], ["O", 0.5931, 0.5851, 0.9879], ["Ta", 0.3974, 0.8646, 0.5142], ["O", 0.9129, 0.58, 0.6746], ["Ta", 0.8587, 0.9016, 0.5938], ["O", 0.7932, 0.6124, 0.7905], ["O", 0.2713, 0.3242, 0.882], ["O", 0.1818, 0.0827, 0.587], ["Ta", 0.1621, 0.3239, 0.8304], ["O", 0.8462, 0.911, 0.4587], ["Ta", 0.4299, 0.3301, 0.7579], ["O", 0.3344, 0.4855, 0.7366], ["Ta", 0.9921, 0.4389, 0.6529], ["O", 0.8421, 0.9764, 0.9564], ["O", 0.1979, 0.9235, 0.5334], ["Ta", 0.8861, 0.3784, 0.9022], ["O", 0.5088, 0.7563, 0.9437], ["O", 0.5328, 0.1834, 0.7653], ["O", 0.9794, 0.7699, 0.9392], ["O", 0.3125, 0.5897, 0.5394], ["Ta", 0.6168, 0.151, 0.9125], ["O", 0.2496, 0.7145, 0.7145], ["O", 0.2671, 0.9255, 0.6522], ["O", 0.8858, 0.3403, 0.6901], ["Zr", 0.3418, 0.875, 0.7119], ["Ta", 0.814, 0.8446, 0.9201], ["O", 0.3725, 0.8376, 0.5758], ["Ta", 0.228, 0.4741, 0.5088], ["O", 0.7226, 0.2328, 0.6559], ["O", 0.7461, 0.7421, 0.9609], ["O", 0.3269, 0.301, 0.8036], ["O", 0.8688, 0.3623, 0.4637], ["O", 0.5085, 0.5215, 0.8992], ["Ta", 0.1652, 0.2568, 0.5993], ["O", 0.804, 0.1997, 0.5301], ["O", 0.1295, 0.4618, 0.7007], ["O", 0.6286, 0.1506, 0.8485], ["O", 0.7665, 0.0504, 0.707], ["Ta", 0.849, 0.9132, 0.8017], ["O", 0.3345, 0.414, 0.9741], ["O", 0.7312, 0.9544, 0.5501], ["O", 0.2256, 0.6805, 0.7988], ["O", 0.7495, 0.4791, 0.5364], ["O", 0.528, 0.76, 0.5122], ["O", 0.7698, 0.4335, 0.8543], ["Ta", 0.203, 0.8774, 0.6008], ["O", 0.4509, 0.0839, 0.9021], ["O", 0.3046, 0.2617, 0.6345], ["O", 0.3833, 0.5113, 0.6459], ["O", 0.5514, 0.4415, 0.7927], ["O", 0.8666, 0.8727, 0.8593], ["Ta", 0.6774, 0.1344, 0.7931], ["O", 0.2562, 0.5549, 0.9085], ["Ta", 0.6955, 0.3877, 0.6815], ["O", 0.765, 0.2431, 0.909], ["O", 0.9942, 0.107, 0.7177], ["O", 0.1565, 0.4312, 0.6257], ["O", 0.3309, 0.3907, 0.4652], ["O", 0.5414, 0.5192, 0.4849], ["Ta", 0.1057, 0.0761, 0.525], ["O", 0.9486, 0.9811, 0.544], ["O", 0.7891, 0.7353, 0.5889], ["O", 0.8199, 0.816, 0.7449], ["Ta", 0.6349, 0.6212, 0.9248], ["O", 0.0385, 0.2258, 0.5508], ["O", 0.5031, 0.7368, 0.6427], ["Ta", 0.1056, 0.6484, 0.9114], ["O", 0.699, 0.7245, 0.8843], ["O", 0.3263, 0.2679, 0.7146], ["Ta", 0.7193, 0.4503, 0.7976], ["O", 0.9786, 0.089, 0.4784], ["O", 0.2096, 0.1501, 0.4847], ["Ta", 0.4561, 0.9167, 0.9167], ["O", 0.1386, 0.4612, 0.7994], ["O", 0.368, 0.8556, 0.7763], ["O", 0.8582, 0.0809, 0.8051], ["O", 0.011, 0.3163, 0.8662], ["O", 0.6407, 0.962, 0.9136], ["O", 0.7586, 0.2869, 0.779], ["O", 0.5094, 0.2894, 0.9364], ["Ta", 0.0978, 0.0504, 0.7643], ["O", 0.879, 0.0492, 0.6273], ["O", 0.023, 0.8585, 0.6065], ["O", 0.0464, 0.4482, 0.5067]]}, "definitions": "The barrier for holes is the channel's valence edge less the insulator's, and that for electrons is the insulator's conduction edge less the channel's. By our own rule, the glass's valence edge passes over one filled level for every 20 anions, which in oxides usually puts it 0.2 to 0.7 eV under the highest, and with nitrogen can put it further. Its conduction edge passes over up to as many empty levels that are spread over fewer than ten atoms.", "run_times": ["r²SCAN and HSE06 on the channel's crystal in our DFT code (8 atoms): 15 s on 16 vCPUs (AMD EPYC).", "melt, quench and vibrations of the glass with PET-MAD, 6 runs (100 atoms): 765 to 1,054 s each on 4 vCPUs (Intel Xeon).", "r²SCAN relaxation of the glass in our DFT code, 6 runs (100 atoms): 142 to 385 s each on 16 vCPUs (AMD EPYC, Intel Xeon).", "levels of the glass in our DFT code, once with HSE06 and twice with dielectric-dependent PBE0, 6 runs (100 atoms): 244 to 753 s each on 16 vCPUs (AMD EPYC, Intel Xeon).", "melt and quench of the insulator on the channel with PET-MAD, 10 runs (214 atoms): 816 to 1,119 s each on 16 vCPUs (AMD EPYC, Intel Xeon).", "r²SCAN relaxation of the stack in our DFT code, 10 runs (214 atoms): 151 to 403 s each on 16 vCPUs (AMD EPYC, Intel Xeon)."]}